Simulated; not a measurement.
{"formula": "FeB", "space_group": "Cmcm", "property": "vacancy", "of": {"defect": "Fe vacancy", "charge": 0}, "method": {"name": "r²SCAN supercell, relaxed in a fixed cell", "program": "dft", "known_error": "In 25 pure metals the vacancy's energy was 0.3 eV from the measured one on average and up to 1.1 eV off; no alloy or metallic compound was checked, and of magnetic compounds only two oxides, whose O vacancies were 0.3 and 0.9 eV too high."}, "notes": ["It is in a ferromagnetic supercell of 96 atoms that repeats every 9.6 Å.", "In the compound the chemical potential of Fe is at most its element's, and wherever it is lower, the vacancy costs less by as much.", "The remaining notes are on the crystal's structure and ground state.", "r²SCAN can give a metal moments that are too large, or that the real one lacks, and can choose the wrong order."], "values": {"formation_energy_with_its_atom_put_in_its_element_eV": 1.82, "the_same_with_no_atom_moved_eV": 1.97, "element_as": "ferromagnetic bcc Fe (space group Im-3m)", "change_of_net_moment_muB": -2.3}, "structure": {"cell": {"a": 2.905, "b": 7.593, "c": 2.922}, "sites": [["Fe", "4c", 0, 0.1457, 0.25], ["B", "4c", 0, 0.4336, 0.25]], "relaxed_in": "r²SCAN", "starting_structure": "a calculated one from the Materials Project"}, "ground_state": {"method": "r²SCAN", "program": "dft", "energy_above_hull_meV_per_atom": 0, "magnetic_order": "ferromagnetic"}, "notes_on_the_results": {"notes": ["Relaxing moves the nearest atoms: 7 B by 0.05 Å inwards on average.", "A learned potential (PET-OMat) gave DFT its first guess, and found no other low minimum by pushing the atoms around this vacancy."]}, "run_times": {"this_property": ["The learned potential PET-OMat, relaxations of a supercell with a vacancy (95 atoms, 1 defect position): 35 s on 16 vCPUs (Intel Xeon).", "r²SCAN relaxation in a fixed cell, 2 runs (3×3×3 k-mesh, spin-polarised): 1.8 min (95 atoms, 4 steps) and 2.3 min (96 atoms, 5 steps) on 16 vCPUs (AMD EPYC).", "r²SCAN single point, 3 runs (spin-polarised): from 26 s (4 atoms, 4,608 k-points) to 6.2 min (95 atoms, 192 k-points) on 16 vCPUs (AMD EPYC), summing to 8.4 min.", "r²SCAN single point (4 atoms, 648 k-points, spin-polarised): 6 s on 4 vCPUs (AMD EPYC).", "Together these used 3.5 vCPU-hours.", "Its runs, timed or not, include those on the perfect crystal, but not any shared ones behind its element's energy."]}}